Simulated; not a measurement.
{"material": "amorphous SiO₂/largely crystalline HfO₂ with an oxide layer of 50% Tc and 50% Yb", "family": "dipole layers between amorphous silica and largely crystalline hafnia", "design": {"dopant": "Tc", "codopant": "Yb", "share": 50}, "added_cations_1e14_per_cm2": {"Tc": 3.63, "Yb": 3.63}, "method": "Learned potentials made this structure. NEP89 quenched the two films, and PET-MAD relaxed them, and then, with every mass set to 25 u, melted the middle of the stack at 5000 K, held it at 3200 K for 4.5 ps, cooled it to 1400 K in 9 ps and then to 100 K, and relaxed it. r²SCAN in VASP at 420 eV (PAW, Γ point, dipole correction) then relaxed it for up to 12 steps, towards 0.12 eV/Å. Atoms tagged 0 stayed where the potentials put them, and those tagged 2 moved as one body. A threshold shift is the vacuum step of a blank, which is the same stack with a layer of HfO₂, less this stack's. The learned potential is poor for open 4f shells, so it melted Lu in place of Yb, and only the DFT relaxation tells the two apart. There Yb is trivalent, with its 4f electrons held in the core, so their levels are left out of the gap. In trials with Tc alone, no chain of bonds joined the silica to the hafnia in 8 of 11 cells. The shift of such a cell is that of two separate faces with the oxide between them, and not of a bonded gate stack. Our DFT code has no PAW file of Eu, Gd or Yb with 4f in the core, so VASP calculated these cells. The undoped ones are our DFT code's.", "check_against_measurements": "This method missed its check: for six elements, differences between mean shifts were 0.32 V off, where 0.25 was allowed and predicting no change gives 0.44. That supports a large change's direction, and not its size. The other quantities are unchecked. No measured shift was compared for Tc. No measured shift was compared for Yb.", "limits": "There is no silicon channel, gate metal or fixed charge, and the layer was put at the interface by hand. The potentials have no explicit long-range electrostatics. PET-MAD's energies favour large dipoles more than r²SCAN's do, so it probably exaggerates differences between layers. The slab's free faces can set its gap. The melt's height is fixed by an assumed volume for each oxide, which the added thickness mostly repeats.", "note": "This is one small glass. Its step scatters from glass to glass by 0.6 to 1.2 V, depending on the layer, so only the mean of many is a prediction. A state's shares are of its weight inside VASP's PAW spheres, and another division would give other shares.", "zero_of_the_shifts": "The blank only adds HfO₂ to HfO₂, which should shift nothing, yet its vacuum step lies 0.26 ± 0.05 V from that of the stack with no layer, for an unknown cause. So the zero of these shifts is unsure by about that much, and those from the blank were mostly more negative than the measured ones.", "left_out_of_the_mean_because": "the gap was under 0.2 eV", "r2SCAN": {"vacuum_step_hafnia_less_silica_eV": -3.316, "slab_gap_eV": 0.007, "highest_filled_state_shares": {"Si": 0.01, "O": 0.99, "Hf": 0.0, "Tc": 0.0, "Yb": 0.0}, "lowest_empty_state_shares": {"Si": 0.0, "O": 0.33, "Hf": 0.02, "Tc": 0.59, "Yb": 0.06}, "threshold_shift_V": 1.842, "largest_force_left_eV_per_angstrom": 1.231, "dopants": {"Tc": {"effective_coordination_number": 3.91, "oxygen_bond_angstrom": 1.72, "share_of_its_oxygens_on_Si": 0.0, "share_of_its_oxygens_on_Hf": 0.38}, "Yb": {"effective_coordination_number": 4.8, "oxygen_bond_angstrom": 2.168, "share_of_its_oxygens_on_Si": 0.26, "share_of_its_oxygens_on_Hf": 0.47}}, "Si_O_Si_bridges": 45, "oxygens_on_one_Si": 6, "O_O_bonds": 0}, "structure_from_the_learned_potentials": {"cell_angstrom": [10.5, 10.5, 31.0], "elements": "Si Si O O O O O Si O O Si O O O Si O O O Si O O Si Si O O O O Si O O O O Si O Si O Si O Si O O O O O Si O Si Si Si O O Si Si O O O O O O Si O O O O O Si O Si Si O Si O O O O Hf O Hf Hf Hf O O O O O O Hf Hf Hf O O O Hf Hf Hf O O O O O Hf O O O O Hf Hf O O Hf O Hf O O O Hf Hf O O O Hf Hf O O Hf O Hf Hf O Hf O Hf O O O O O O O O O O O O Tc O O Yb Tc O O O O Yb O Yb O O Yb O O O O O O Tc O O O O Tc O", "tags": "0001110101000000110010010001101100011110110111111000000001011011000101102221221221121121121221121121222211112222121212121211112221221111111122221111111111111111111111111111", "positions_angstrom": [[7.484, 8.54, 6.302], [7.099, 0.85, 6.291], [1.597, 6.34, 5.96], [5.356, 0.371, 12.023], [3.602, 0.726, 19.087], [8.709, 8.125, 10.968], [4.735, 9.194, 8.969], [2.412, 7.333, 11.148], [6.748, 2.186, 5.424], [8.095, 0.119, 11.656], [2.865, 2.581, 6.427], [6.34, 3.605, 7.535], [8.898, 7.745, 6.349], [1.711, 3.65, 5.99], [1.023, 4.974, 6.601], [5.766, 0.5, 7.191], [3.505, 2.179, 12.916], [8.056, 4.195, 12.399], [5.43, 6.338, 6.066], [4.28, 2.982, 5.787], [6.706, 2.41, 11.192], [6.027, 9.98, 8.441], [9.657, 0.68, 8.121], [9.789, 2.464, 11.465], [5.428, 6.012, 7.681], [2.886, 7.628, 7.917], [1.308, 4.886, 8.204], [3.821, 0.971, 11.92], [1.326, 6.322, 10.506], [9.919, 5.189, 6.41], [6.592, 0.344, 9.64], [2.963, 5.009, 12.577], [6.574, 5.019, 8.318], [10.076, 2.051, 8.915], [5.82, 3.424, 5.994], [1.584, 2.958, 10.311], [9.205, 9.638, 10.866], [2.715, 10.35, 12.262], [4.069, 5.093, 11.437], [6.456, 7.503, 5.636], [3.703, 1.473, 10.35], [9.991, 4.576, 9.89], [7.07, 8.876, 7.85], [3.902, 6.669, 11.008], [6.799, 4.008, 11.364], [6.769, 4.711, 9.889], [9.378, 3.289, 12.811], [6.691, 0.791, 11.179], [1.368, 9.512, 12.598], [3.097, 2.569, 8.027], [2.08, 8.963, 5.831], [1.762, 10.338, 6.661], [2.645, 7.499, 6.312], [8.332, 1.097, 7.311], [2.472, 10.2, 8.105], [7.482, 9.965, 5.49], [10.321, 6.966, 8.36], [2.466, 8.668, 10.232], [4.007, 6.961, 5.623], [0.466, 5.757, 9.3], [1.003, 5.17, 16.484], [2.395, 1.121, 5.906], [9.401, 10.104, 9.291], [3.864, 4.131, 10.115], [0.201, 0.15, 6.99], [9.241, 6.435, 7.239], [7.943, 5.784, 7.93], [10.478, 3.023, 10.114], [3.154, 8.936, 8.839], [0.173, 9.857, 11.548], [3.064, 2.787, 9.645], [5.884, 4.93, 5.338], [5.569, 4.163, 23.645], [5.571, 7.664, 23.639], [8.097, 0.67, 23.84], [10.344, 1.446, 21.23], [8.094, 7.668, 23.837], [4.312, 0.664, 25.223], [9.445, 8.3, 21.825], [9.562, 4.166, 25.235], [2.842, 7.66, 23.83], [3.157, 4.221, 15.391], [3.401, 10.127, 16.563], [0.322, 0.676, 23.641], [1.653, 2.275, 21.889], [1.505, 5.978, 21.984], [4.314, 4.162, 25.228], [2.988, 0.572, 21.244], [7.785, 7.201, 18.711], [5.602, 2.416, 25.603], [9.322, 1.04, 19.213], [0.318, 4.164, 23.652], [9.563, 7.667, 25.224], [8.384, 3.65, 19.145], [2.122, 7.546, 20.999], [3.163, 2.41, 25.657], [5.771, 9.755, 17.83], [3.889, 4.37, 20.482], [0.354, 9.418, 25.586], [5.895, 7.13, 19.379], [1.731, 9.414, 24.118], [0.32, 7.662, 23.641], [2.846, 0.667, 23.832], [3.164, 9.412, 25.644], [6.602, 0.818, 19.709], [6.065, 0.627, 21.509], [7.655, 0.489, 18.089], [9.446, 10.158, 21.478], [8.413, 5.922, 25.656], [9.566, 0.668, 25.226], [5.573, 0.674, 23.643], [1.727, 2.414, 24.131], [5.814, 3.358, 15.434], [5.602, 9.415, 25.59], [0.245, 8.117, 20.265], [6.979, 5.916, 24.128], [4.152, 5.928, 19.303], [8.094, 4.167, 23.849], [7.849, 7.365, 13.93], [3.164, 5.917, 25.654], [5.606, 3.866, 21.532], [6.981, 9.418, 24.127], [9.962, 3.313, 20.495], [7.379, 2.524, 17.808], [5.945, 7.658, 21.456], [4.545, 9.77, 21.199], [4.311, 7.661, 25.218], [1.726, 5.911, 24.131], [8.415, 9.417, 25.655], [10.444, 9.843, 18.936], [0.353, 5.918, 25.602], [6.978, 2.418, 24.133], [6.412, 5.816, 22.052], [1.205, 2.408, 15.679], [9.69, 3.263, 17.284], [8.578, 9.065, 18.462], [8.07, 7.423, 20.76], [1.71, 3.378, 18.508], [4.451, 1.971, 21.505], [1.974, 9.37, 22.002], [8.415, 2.416, 25.662], [5.602, 5.915, 25.595], [0.354, 2.414, 25.605], [2.843, 4.163, 23.846], [0.9, 3.582, 16.977], [8.267, 4.947, 15.336], [5.233, 6.02, 14.832], [10.352, 0.531, 15.362], [4.043, 9.876, 18.079], [4.713, 5.173, 17.462], [7.2, 7.193, 16.708], [0.8, 9.889, 14.052], [9.822, 7.269, 15.801], [1.625, 4.25, 20.697], [6.978, 2.423, 22.043], [2.086, 3.519, 13.537], [4.054, 7.04, 21.082], [6.67, 4.168, 19.926], [7.916, 2.767, 15.71], [5.52, 4.706, 12.079], [9.087, 2.22, 14.052], [8.316, 0.676, 16.177], [0.528, 10.177, 17.193], [1.837, 7.928, 12.541], [0.13, 4.14, 13.296], [4.771, 4.706, 15.741], [3.306, 8.448, 18.776], [7.0, 9.329, 22.072], [1.213, 0.526, 20.101], [8.731, 5.502, 18.584], [8.3, 6.692, 15.382], [2.201, 6.115, 19.439]]}, "structure_after_r2SCAN": {"cell_angstrom": [10.5, 10.5, 31.0], "elements": "Si Si O O O O O Si O O Si O O O Si O O O Si O O Si Si O O O O Si O O O O Si O Si O Si O Si O O O O O Si O Si Si Si O O Si Si O O O O O O Si O O O O O Si O Si Si O Si O O O O Hf O Hf Hf Hf O O O O O O Hf Hf Hf O O O Hf Hf Hf O O O O O Hf O O O O Hf Hf O O Hf O Hf O O O Hf Hf O O O Hf Hf O O Hf O Hf Hf O Hf O Hf O O O O O O O O O O O O Tc O O Yb Tc O O O O Yb O Yb O O Yb O O O O O O Tc O O O O Tc O", "tags": "0001110101000000110010010001101100011110110111111000000001011011000101102221221221121121121221121121222211112222121212121211112221221111111122221111111111111111111111111111", "positions_angstrom": [[7.484, 8.54, 6.302], [7.099, 0.85, 6.291], [1.597, 6.34, 5.96], [5.434, 0.362, 12.037], [3.341, 0.373, 18.855], [8.842, 8.168, 11.068], [4.735, 9.194, 8.969], [2.38, 7.375, 11.174], [6.748, 2.186, 5.424], [8.174, 0.197, 11.612], [2.865, 2.581, 6.427], [6.34, 3.605, 7.535], [8.898, 7.745, 6.349], [1.711, 3.65, 5.99], [1.023, 4.974, 6.601], [5.766, 0.5, 7.191], [3.641, 2.192, 12.972], [8.055, 4.259, 12.304], [5.43, 6.338, 6.066], [4.28, 2.982, 5.787], [6.712, 2.437, 11.171], [6.027, 9.98, 8.441], [9.657, 0.68, 8.121], [10.007, 2.564, 11.604], [5.428, 6.012, 7.681], [2.886, 7.628, 7.917], [1.308, 4.886, 8.204], [3.92, 1.004, 11.944], [1.311, 6.354, 10.518], [9.919, 5.189, 6.41], [6.604, 0.343, 9.635], [2.792, 4.941, 12.47], [6.574, 5.019, 8.318], [10.076, 2.051, 8.915], [5.82, 3.424, 5.994], [1.638, 2.904, 10.402], [9.273, 9.686, 10.843], [2.759, 10.421, 12.229], [4.015, 5.108, 11.446], [6.456, 7.503, 5.636], [3.808, 1.53, 10.372], [10.034, 4.559, 9.908], [7.07, 8.876, 7.85], [3.872, 6.707, 11.106], [6.736, 4.04, 11.347], [6.708, 4.765, 9.9], [9.304, 3.367, 12.878], [6.739, 0.815, 11.156], [1.378, 9.624, 12.529], [3.097, 2.569, 8.027], [2.08, 8.963, 5.831], [1.762, 10.338, 6.661], [2.645, 7.499, 6.312], [8.332, 1.097, 7.311], [2.472, 10.2, 8.105], [7.482, 9.965, 5.49], [10.321, 6.966, 8.36], [2.464, 8.687, 10.235], [4.007, 6.961, 5.623], [0.473, 5.772, 9.299], [0.844, 5.304, 16.133], [2.395, 1.121, 5.906], [9.377, 10.078, 9.245], [3.829, 4.195, 10.081], [0.201, 0.15, 6.99], [9.241, 6.435, 7.239], [7.943, 5.784, 7.93], [10.515, 3.016, 10.112], [3.154, 8.936, 8.839], [0.268, 10.043, 11.42], [3.121, 2.797, 9.63], [5.884, 4.93, 5.338], [5.217, 4.142, 23.486], [5.22, 7.643, 23.479], [7.745, 0.649, 23.68], [10.113, 1.478, 20.961], [7.742, 7.647, 23.677], [3.961, 0.642, 25.063], [8.886, 8.446, 21.672], [9.21, 4.145, 25.075], [2.491, 7.639, 23.67], [2.785, 4.079, 15.05], [3.111, 10.38, 16.116], [-0.03, 0.655, 23.482], [1.389, 2.245, 21.691], [1.23, 5.798, 21.875], [3.962, 4.14, 25.069], [2.728, 0.514, 21.065], [7.465, 7.211, 18.514], [5.251, 2.394, 25.443], [9.116, 1.073, 18.983], [-0.034, 4.143, 23.492], [9.211, 7.646, 25.064], [8.293, 3.727, 18.836], [1.633, 7.475, 21.022], [2.811, 2.388, 25.498], [5.549, 9.888, 17.302], [3.714, 4.546, 20.133], [0.002, 9.397, 25.426], [5.571, 7.087, 19.198], [1.379, 9.393, 23.959], [-0.031, 7.641, 23.481], [2.495, 0.646, 23.673], [2.812, 9.39, 25.484], [6.301, 0.61, 19.518], [5.805, 0.639, 21.334], [7.433, 0.523, 17.917], [9.099, 10.291, 21.233], [8.061, 5.9, 25.497], [9.214, 0.646, 25.066], [5.222, 0.653, 23.484], [1.375, 2.393, 23.972], [5.42, 3.328, 15.5], [5.25, 9.394, 25.431], [-0.168, 8.148, 20.245], [6.627, 5.895, 23.968], [3.694, 6.191, 18.99], [7.742, 4.146, 23.689], [7.086, 7.238, 13.71], [2.812, 5.895, 25.494], [5.353, 3.92, 21.266], [6.629, 9.397, 23.967], [9.841, 3.362, 20.182], [7.181, 2.531, 17.664], [5.542, 7.69, 21.256], [4.31, 9.735, 21.165], [3.96, 7.64, 25.058], [1.374, 5.89, 23.971], [8.063, 9.396, 25.495], [10.152, 9.809, 18.785], [0.001, 5.897, 25.443], [6.627, 2.396, 23.974], [5.98, 5.846, 21.874], [0.984, 2.288, 15.525], [9.433, 3.436, 16.916], [8.288, 9.064, 18.311], [7.666, 7.44, 20.562], [1.425, 3.566, 18.145], [4.17, 1.961, 21.185], [1.691, 9.374, 21.877], [8.063, 2.395, 25.502], [5.25, 5.894, 25.435], [0.003, 2.392, 25.446], [2.491, 4.142, 23.686], [0.656, 3.707, 16.561], [7.817, 4.87, 15.104], [4.809, 5.891, 14.552], [10.149, 0.594, 15.21], [3.839, 9.833, 17.527], [4.138, 5.289, 17.19], [6.935, 7.17, 16.512], [0.76, 10.07, 13.944], [9.388, 7.182, 15.127], [1.436, 4.24, 20.389], [6.629, 2.412, 21.912], [1.854, 3.315, 12.969], [3.602, 7.262, 20.779], [6.692, 4.098, 19.87], [7.557, 2.728, 15.546], [5.438, 4.654, 12.118], [8.869, 2.224, 13.988], [8.094, 0.685, 16.016], [0.23, 10.065, 17.039], [1.79, 8.025, 12.539], [0.008, 4.146, 13.569], [4.321, 4.656, 15.541], [3.35, 8.204, 17.926], [6.778, 9.289, 21.919], [0.974, 0.459, 19.912], [8.541, 5.614, 18.353], [7.82, 6.606, 15.062], [1.736, 6.267, 19.339]]}, "run_times": ["melt and quench of 2 cells with the learned potential PET-MAD, 64 runs (172 atoms): 3,918 to 6,129 s each on 4 vCPUs (AMD EPYC).", "r²SCAN relaxation in VASP, 125 runs (172 atoms): 1,512 to 23,569 s each on 16 vCPUs (AMD EPYC, Intel Xeon).", "HSE06 single point in VASP, 4 runs (172 atoms): 1,584 to 2,868 s each on 16 vCPUs (AMD EPYC).", "r²SCAN relaxation in VASP, with no result as it passed its time limit, 2 runs: 24,004 s each on 16 vCPUs (AMD EPYC)."]}